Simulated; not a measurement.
{"formula": "C5H10N2O7P2", "space_group": "P-1", "property": "Bader charges", "method": {"name": "r²SCAN+rVV10, with Bader's analysis of the density", "program": "our DFT code", "known_error": "In our tests on over 100 crystals, our DFT code's and VASP's mean charges of an element differed by 0.01 e in the median, and by about 0.3 e at most, in perchlorates, where our DFT code's match a calculation with all the electrons."}, "notes": ["Sites are numbered by element in the order of the structure's list, and are given only where an element's atoms differ by 0.05 e or more.", "A Bader charge is not an oxidation state: in a salt it's usually smaller, and in an alloy it also counts how the atoms share the space.", "Our own script averages the atoms' charges, and gives any maximum of the density on a bond between two like atoms of a non-metal or metalloid to those atoms.", "The remaining notes are on the crystal's structure and ground state.", "In a crystal of molecules, the gap in r²SCAN+rVV10 was typically 35 to 45% narrower than by G₀W₀ in our tests."], "structure": {"cell": {"a": 8.105, "b": 8.303, "c": 8.529, "alpha": 115.55, "beta": 92.33, "gamma": 112.78}, "sites": [["C", "2i", 0.0983, 0.3641, 0.2197], ["C", "2i", 0.2136, 0.1347, 0.0055], ["C", "2i", 0.2273, 0.5893, 0.3254], ["C", "2i", 0.2743, 0.2052, 0.2893], ["C", "2i", 0.3061, 0.0342, 0.0207], ["H", "2i", 0.0137, 0.3251, 0.0947], ["H", "2i", 0.0083, 0.3261, 0.3024], ["H", "2i", 0.117, 0.4132, 0.8999], ["H", "2i", 0.1585, 0.1397, 0.8915], ["H", "2i", 0.2369, 0.5649, 0.5442], ["H", "2i", 0.2793, 0.2654, 0.4306], ["H", "2i", 0.3199, 0.9946, 0.5693], ["H", "2i", 0.3447, 0.9316, 0.9202], ["H", "2i", 0.4071, 0.0223, 0.2504], ["H", "2i", 0.4072, 0.4732, 0.8531], ["P", "2i", 0.0745, 0.7127, 0.357], ["P", "2i", 0.4057, 0.6679, 0.2101], ["O", "2i", 0.0112, 0.6988, 0.1732], ["O", "2i", 0.0838, 0.3887, 0.5828], ["O", "2i", 0.194, 0.9385, 0.4844], ["O", "2i", 0.3159, 0.5612, 0.0109], ["O", "2i", 0.322, 0.6471, 0.499], ["O", "2i", 0.4545, 0.4058, 0.7494], ["O", "2i", 0.5008, 0.1068, 0.7027], ["N", "2i", 0.194, 0.2393, 0.1746], ["N", "2i", 0.3426, 0.0812, 0.1975]], "relaxed_in": "r²SCAN+rVV10", "starting_structure": "a measured one from the Crystallography Open Database"}, "values": {"mean_charges_e": {"C": 0.33, "H": 0.4, "P": 3.62, "O": -1.45, "N": -1.35}, "charges_of_unlike_sites_e": {"C1": 0.32, "C2": 0.39, "C3": -0.6, "C4": 1.11, "C5": 0.43, "H1": 0.1, "H2": 0.11, "H3": 0.67, "H4": 0.16, "H5": 0.64, "H6": 0.24, "H7": 0.69, "H8": 0.13, "H9": 0.57, "H10": 0.67, "O1": -1.48, "O2": -1.53, "O3": -1.49, "O4": -1.53, "O5": -1.16, "O6": -1.47, "O7": -1.52}, "mean_basin_volumes_Å3": {"C": 8.9, "H": 3.5, "P": 3.5, "O": 17.1, "N": 11.8}}, "ground_state": {"method": "r²SCAN+rVV10", "program": "our DFT code", "energy_above_hull_meV_per_atom": 211, "magnetic_order": "none"}, "run_times": {"this_property": ["Our DFT code, r²SCAN+rVV10 single point with Bader charges (52 atoms, 100 k-points): 36 s on 16 vCPUs (AMD EPYC)."]}}